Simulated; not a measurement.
{"formula": "Li2HgBr4", "space_group": "I-4", "property": "lattice thermal conductivity", "of": {"temperature_K": 300}, "method": {"name": "the phonons' Boltzmann equation with three-phonon, four-phonon and isotope scattering, and wave-like tunnelling between branches, on forces from r²SCAN+rVV10", "program": "The DFT code, phono3py 4.13 and FourPhonon 1.3, with our own scripts for the force constants", "known_error": "In our tests near 300 K, some in PBEsol, crystals that were too anharmonic for this method or had imaginary modes came out at 0.3 to 4 times the measured value."}, "notes": ["The crystal is taken as perfectly ordered, and any mixing of its elements on one kind of site, as in a solid solution, would usually lower the conductivity, and greatly if their masses differ widely.", "Wavevectors q are in the reciprocal axes of the conventional cell.", "The values leave out spin–orbit coupling.", "The remaining notes are on the crystal's structure and ground state.", "The gap of a halide in r²SCAN+rVV10 is typically 25 to 35% too narrow, by our tests.", "With spin–orbit coupling a gap in r²SCAN+rVV10 is usually too narrow, so it needn't be nearer the real one than the gap without."], "caution": "Some of these results are doubtful; see the notes after them.", "values": {"conductivity_W_per_m_K": null}, "structure": {"cell": {"a": 5.794, "c": 11.667}, "sites": [["Li", "2a", 0, 0, 0], ["Li", "2c", 0, 0.5, 0.25], ["Hg", "2b", 0, 0, 0.5], ["Br", "8g", 0.2319, 0.2466, 0.8663]], "relaxed_in": "r²SCAN+rVV10", "starting_structure": "a calculated one from the Open Quantum Materials Database"}, "ground_state": {"method": "r²SCAN+rVV10", "program": "dft", "energy_above_hull_meV_per_atom": 36, "magnetic_order": "none"}, "notes_on_the_results": {"notes": ["The conductivity isn't settled, since in displacements as large as thermal motion's at 300 K the cubic forces are 34.9% of the harmonic ones, and we trust force constants of the lattice at rest only up to 30%. Its phonons' widths are on average 6.9% of their frequencies. The fitted force constants give no imaginary phonon.", "The solution itself came to 0.42 W/(m K), as a mean over directions. That and the figures below may be far off, and count as no values. In our tests, crystals that were too anharmonic mostly came out at 0.4 to 0.9 times their measured conductivities, but CuI at 4 times. The force constants were fitted to the forces in 206 randomly displaced supercells, with Born charges found by perturbation theory with r²SCAN.", "By direction, the solution came to 0.46 W/(m K) in the plane of a and b, and 0.34 along c.", "The heat capacity is 1.39 MJ/(m³ K). In displacements as large as classical thermal motion's, the cubic forces are 35% of the harmonic ones. The strongest bonds set that figure, which says little of a loosely held atom. Over all the modes, most of which carry little heat, the phonons' widths are on average 6.9% of their frequencies, and would be 3.8% without four-phonon scattering. Four-phonon collisions make 34% of the scattering of those that carry the heat.", "Half of the heat is carried by phonons below 18 cm⁻¹, and nine tenths below 62, in a spectrum that reaches 362 and whose widest gap runs from 167 to 289. Half is carried by free paths of over 10 nm, in modes that hold 0.91% of the heat capacity. Half is carried by phonons that are faster than 1.1 km/s, and half by those that live longer than 7.7 ps. These medians follow whichever modes still carry the heat, so more scattering can raise them.", "By frequency, in steps of 10 cm⁻¹ from zero, the shares of the heat are 19, 37, 22, 3, 4, 4, 4, 2 and 0%, with 5% above 90. By branch, counted from the lowest at each wavevector, the first 6 carry 25, 29, 26, 2, 3 and 2%, and the other 15 together 13%.", "These are the 8 modes with the largest shares of the heat on this mesh of 1,690 wavevectors, each with its number of equivalent wavevectors, its frequency, speed and lifetime, and their joint share: branch 3 at q = (1/13, 0, 0), ×4, 10 cm⁻¹, 2.1 km/s, 45 ps, 5.2%; branch 1 at q = (1/13, 0, 0), ×4, 5 cm⁻¹, 1.3 km/s, 69 ps, 2.9%; branch 3 at q = (1/13, 0, 1/5), ×8, 16 cm⁻¹, 2.0 km/s, 13 ps, 2.9%; branch 3 at q = (0, 0, 1/5), ×2, 12 cm⁻¹, 2.0 km/s, 40 ps, 2.9%; branch 2 at q = (1/13, 0, 0), ×4, 6 cm⁻¹, 1.2 km/s, 69 ps, 2.7%; branch 2 at q = (1/13, 0, 1/5), ×8, 12 cm⁻¹, 1.6 km/s, 16 ps, 2.2%; branch 3 at q = (1/13, 1/13, 0), ×4, 15 cm⁻¹, 2.2 km/s, 18 ps, 2.1%; branch 3 at q = (1/13, 1/13, 1/5), ×8, 22 cm⁻¹, 2.1 km/s, 8.2 ps, 1.8%. The modes nearest Γ also stand for the longer waves that the mesh misses, so their shares, and those of the lowest frequencies, depend on the mesh. The four-phonon rates are sampled at random, so the lifetime and share of a mode that is scattered mostly that way can be far off.", "It would be 47% higher without four-phonon scattering, the same with one isotope of each element, and 1% lower by relaxation times, which treat every collision as resisting the flow. Tunnelling between modes gives 25% of it, or 0.10 W/(m K), which is left out of the shares of the heat above. Our own correction for the longest sound waves, which phono3py's mesh samples poorly, gives 9% of the conductivity. In grains of 100 nm, whose walls scatter every phonon, it is 0.37 W/(m K), or 88% as much. That includes 0.10 W/(m K) of tunnelling, which was calculated again with the walls' scattering added to the modes' widths. Of the heat in those grains, tunnelling aside, half is carried below 21 cm⁻¹ and nine tenths below 66, and the lowest three branches carry 76%. With tunnelling, the conductivity within such a grain is 0.40 W/(m K) along a, 0.40 along b and 0.30 along c. Tunnelling isn't calculated again for the mean values without four-phonon scattering and with one isotope of each element, but is held at 0.10 W/(m K).", "By the fitted force constants, the lowest optical mode at Γ is 36 cm⁻¹, moving the atoms mostly perpendicular to c, with 62% of its kinetic energy on Br and 36% on Hg; and the lowest mode of the waves that double the cell, at q = (1/2, 1/2, 0), is 20 cm⁻¹, moving the atoms mostly perpendicular to c, with 67% of its kinetic energy on Hg and 32% on Br. Under 40 cm⁻¹ the fit can be off by tens of cm⁻¹, and can hide a weak instability. A mode can be low because its atoms are heavy, so these shares needn't show which atom is held most loosely.", "At 300 K its phonons are strongly damped. Heat then also shifts their frequencies, which is left out, and can change the value by a third or more.", "A separate calculation of its harmonic spectrum, by frozen waves, found no imaginary mode at its own wavevectors.", "The remaining notes are on the crystal's structure and ground state.", "Another structure of this formula, one built by analogy in space group Pnma, lies 8 meV per atom below the crystal."]}, "run_times": {"this_property": ["Drawing of randomly displaced supercells: 1 s on 4 vCPUs (AMD EPYC).", "r²SCAN+rVV10 single point, 58 runs: from 3 s (21 atoms, 18 k-points) to 40 s (35 atoms, 6 k-points) on 16 vCPUs, summing to 7.6 min.", "r²SCAN+rVV10 single point, 152 runs: from 4 s (21 atoms, 4 k-points) to 10 s (35 atoms, 4 k-points) on 4 vCPUs (AMD EPYC), summing to 17 min.", "r²SCAN DFPT permittivity and Born charges with their ground state (7 atoms, 75 k-points, further k-points of its own for the field's response): 18 s on 16 vCPUs (Intel Xeon).", "phono3py and FourPhonon, phonon Boltzmann transport with three-phonon scattering and randomly sampled four-phonon processes, after a fit of force constants to given forces (7 atoms, 1,690 three-phonon q-points): 4.6 min on 16 vCPUs (Intel Xeon).", "Together these used 4.5 vCPU-hours."]}}